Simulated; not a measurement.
{"formula": "TlLuTe2", "space_group": "R-3m", "property": "point defect", "of": {"defect": "F on Te's site"}, "method": {"name": "HSE06 supercell at one k-point, with the atoms held where r²SCAN+rVV10 left them after a search in PBEsol, and corrected for its size", "program": "VASP 6.6.1, with our DFT code for the band gap and the permittivities, our DFT code for the step to the valence-band top, and pydefect 0.10.1 for the correction", "known_error": "Twenty donors' levels were 0.13 eV from measured ones on average, but the eight deeper than 0.1 eV were 0.3 off and the worst 1.2. Any check of this hybrid's levels against measurement, here or in the notes, used r²SCAN's step from the supercell's highest filled level to the valence-band top. None was repeated with the hybrid's own step, which is used here. That step is calculated in our DFT code, and is taken to be the same in VASP."}, "notes": ["Charges from +1 to −1 were calculated, in a supercell of 48 atoms whose images lie 12.1 Å apart. There, at one mean-value k-point, away from Γ, VASP relaxed twelve defect structures with PBEsol, and then, with r²SCAN+rVV10, the best at each charge that the defect held. A relaxation stops, often at its first step in the second functional, once it is predicted to gain under 4 meV more in the first or 8 meV in the second, and that gain is counted. One that runs out of steps may have up to 50 meV left. The size correction (after Kumagai and Oba) uses a static permittivity of 19 to 23 by axis.", "Only the nearest neighbours are listed, so longer bonds may be left out.", "The remaining notes are on the crystal's structure and ground state.", "Without spin–orbit coupling, a narrow gap in r²SCAN+rVV10 of a compound of Sb, Te, Hg or Tl can be too wide as well as too narrow.", "With spin–orbit coupling a gap in r²SCAN+rVV10 is usually too narrow, so it needn't be nearer the real one than the gap without."], "caution": "Some of these results are doubtful; see the notes after them.", "structure": {"cell": {"a": 4.336, "c": 24.289}, "sites": [["Tl", "3a", 0, 0, 0], ["Lu", "3b", 0, 0, 0.5], ["Te", "6c", 0, 0, 0.2369]], "relaxed_in": "r²SCAN+rVV10", "starting_structure": "a calculated one from the Materials Project"}, "values": {"host_band_gap_eV": 0.96, "stable_charges": [1, 0], "further_charges_may_be_stable": true, "transition_levels": [{"charges": "+1/0", "above_valence_band_eV": 0.67, "below_conduction_band_eV": 0.29}]}, "ground_state": {"method": "r²SCAN+rVV10", "program": "our DFT code", "energy_above_hull_meV_per_atom": 0, "magnetic_order": "none"}, "notes_on_the_results": {"notes": ["VASP then ran HSE06 on three of the defect's structures and on the perfect cell, with the atoms held. Those are the states that were stable in r²SCAN or might become so, and the hybrid hasn't tested any other charge. The valence-band top is the perfect cell's highest level, moved by HSE06's own step from its k-point to the true top, and the gap of 1.0 eV is HSE06's by our DFT code. These values leave out spin–orbit coupling, which narrows the ground state's gap by 0.14 eV. The step from the perfect cell's highest filled level to the valence-band top is 0.84 eV, by two HSE06 runs in our DFT code on r²SCAN+rVV10's structures: the perfect supercell at its one k-point, and the crystal's own cell on a k-mesh. Having only one k-point shifts that level, usually downwards through the exact exchange, and counting the step from it cancels that error.", "As the Fermi level rises through the gap, the defect's charge goes from +1 to 0. (+1/0) lies 0.67 eV above the valence-band top and 0.29 eV below the conduction-band bottom. No negative state was found to be stable in the gap (though the crossing (0/−1) lies only 0.04 eV inside the conduction band).", "Counting from the valence-band top, the study from r²SCAN+rVV10's energies, in the same gap, has (+1/0) at 0.53 eV.", "At a charge of +1, it has 2 Lu at 2.21 Å, where Te had 3 Lu at 3.03 Å and 3 Tl at 3.43 Å (of which 3 Tl are now 3.85 to 4.43 Å away and 1 Lu is now 3.52 Å away), and lies 1.1 Å off the site. At a charge of 0, with one unpaired electron and 62% of the atoms' spin on three Tl, it has 2 Lu at 2.20 Å, where Te had 3 Lu at 3.03 Å and 3 Tl at 3.43 Å (of which 3 Tl are now 3.64 to 4.12 Å away and 1 Lu is now 3.50 Å away), and lies 1.2 Å off the site.", "At a charge of −1 the extra electrons spread widely from each of the search's usual starting structures that settled in PBEsol, whose conduction band lies too low. So four distorted starting structures were relaxed again at a k-point where that band lies 0.43 eV higher. None gave a settled structure with those electrons localised in the gap. A DX centre isn't ruled out."]}, "run_times": {"this_property": ["Our DFT code, r²SCAN single point, 2 runs (4 atoms): 6 s (81 k-points) and 7 s (338 k-points) on 4 vCPUs.", "Our DFT code, r²SCAN single point with band energies, 2 runs (4 atoms, 196 k-points): 7 s (bands at 14 k-points) and 10 s (bands at 99 k-points) on 4 vCPUs.", "Our DFT code, HSE06 single point with band energies (4 atoms, 108 k-points, bands at 3 k-points): 43 s on 16 vCPUs (Intel Xeon).", "Our DFT code, r²SCAN single point with band energies (4 atoms, 196 k-points, bands at 4 k-points): 11 s on 4 vCPUs (Intel Xeon).", "Our DFT code, r²SCAN DFPT Γ-point phonons, permittivity and Born charges with their ground state (4 atoms, 108 k-points, 256-point k-mesh for the density and further k-points of its own for the field's response): 3.2 min on 4 vCPUs (Intel Xeon).", "pydefect, finite-size charge corrections, 12 runs: 2 to 3 s each on 4 vCPUs (AMD EPYC), summing to 27 s.", "Our DFT code, HSE06 single point of the perfect supercell for the step to the valence-band top (48 atoms, 1 k-point): 86 s on 16 vCPUs (Intel Xeon).", "Our DFT code, HSE06 single point with band edges for the step to the valence-band top (4 atoms, 147 k-points): 7 s on 16 vCPUs (Intel Xeon).", "Its runs, timed or not, include those on the perfect crystal, and the semilocal search for the defect's structures."]}}